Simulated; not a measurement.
{"formula": "Mg2Ru5GaP2", "space_group": "P4/mbm", "property": "relaxed structure and formation energy", "method": {"name": "r²SCAN", "program": "dft", "known_error": "On compounds other than oxides and halides in our tests, it missed measured formation enthalpies by 0.06 eV per atom and volumes by 1.6% on average. Its competing phases and elements may have used any of our builds. Put on one zero, their energies agreed within 0.13 meV per atom in nine of ten, but about one magnetic run in fifty ended in another state."}, "notes": ["A learned potential took the relaxation's first steps, and DFT finished it. No distortion of lower symmetry was looked for, except any that an order of spins or orbitals brings, so the crystal may be unstable against one.", "The hull is built from a list of measured and predicted phases of these elements, in the same method. Most of those were relaxed by a learned potential and then loosely by DFT, which in a few left the potential's cell as it was.", "In our tests the cohesive energies of 22 transition metals missed by 0.4 eV per atom on average, and a compound carries its elements' errors in proportion.", "The states at the Fermi level are averaged over about 0.1 eV.", "A label such as Ru1 counts that element's sites, in the structure's order.", "Our list of phases has no other structure of this formula, so none was compared."], "structure": {"cell": {"a": 9.658, "c": 3.054}, "sites": [["Mg", "4g", 0.1722, 0.6722, 0], ["Ru", "2c", 0, 0.5, 0.5], ["Ru", "8j", 0.0726, 0.2061, 0.5], ["Ga", "2a", 0, 0, 0], ["P", "4g", 0.369, 0.869, 0]], "relaxed_in": "r²SCAN", "before_relaxation": {"source": "a calculated one from the Alexandria database", "space_group": "P4/mbm", "cell": {"a": 9.732, "c": 3.081}, "sites": [["Mg", "4g", 0.1721, 0.6721, 0], ["Ru", "2c", 0, 0.5, 0.5], ["Ru", "8j", 0.0727, 0.206, 0.5], ["Ga", "2a", 0, 0, 0], ["P", "4g", 0.369, 0.869, 0]]}}, "values": {"formation_energy_eV_per_atom": -0.489, "energy_above_hull_meV_per_atom": 0, "cohesive_energy_eV_per_atom": 4.94, "band_gap_eV": 0.0, "states_at_fermi_level_per_eV_per_atom": 0.55, "unenhanced_sommerfeld_coefficient_mJ_per_K2_per_mol_of_atoms": 1.29, "density_g_per_cm3": 7.99, "volume_Å3_per_atom": 14.24, "magnetic_order": "none", "dimensions_of_bonding": 3, "is_polar": false, "nearest_neighbours_Å": {"Ru–P": 2.26, "Ru–Ga": 2.6, "Mg–P": 2.69}, "neighbours": {"Mg": "3 P (1 at 2.69 and 2 at 2.96 Å) and 6 Ru (2 at 2.80 and 4 at 2.92 Å)", "Ru1": "4 P at 2.35 Å, 4 Mg at 2.80 Å and 6 Ru (4 at 2.92 and 2 at 3.05 Å)", "Ru2": "2 P at 2.26 Å (85° apart), 2 Ga at 2.60 Å, 4 Mg (2 at 2.92 and 2 at 3.05 Å) and 6 Ru at 2.92 to 3.05 Å", "Ga": "8 Ru at 2.60 Å [cube]", "P": "6 Ru (4 at 2.26 and 2 at 2.35 Å) and 3 Mg (1 at 2.69 and 2 at 2.96 Å)"}, "shortest_distances_of_other_pairs_Å": {"Mg–Mg": 3.05, "Ga–Ga": 3.05, "Mg–Ga": 3.58}, "lowest_mixture_of_other_formulas": [{"formula": "MgRuP", "space_group": "Pnma", "share_of_atoms": 0.6, "formation_energy_eV_per_atom": -0.694, "structure_is_from": "OQMD"}, {"formula": "Ru", "share_of_atoms": 0.25}, {"formula": "RuGa2", "space_group": "Fddd", "share_of_atoms": 0.15, "formation_energy_eV_per_atom": -0.439, "structure_is_from": "the Materials Project"}], "energy_above_that_mixture_meV_per_atom": -7}, "notes_on_the_results": {"notes": ["Through its 3 P, Mg shares edges with 1 Mg and 2 Ru, and corners with 4 Mg (Mg–P–Mg 127°) and 14 Ru. Through its 4 P, Ru1 shares edges with 4 Mg and 6 Ru, and corners with 4 Mg and 8 Ru (Ru–P–Ru 133°). Through its 2 P, Ru2 shares edges with 2 Ru, and corners with 6 Mg and 6 Ru (Ru–P–Ru 85 to 143°). That count leaves out Ga.", "The formation energy is relative to hcp Mg, hcp Ru, α-Ga and black P (measured enthalpies usually start from red P or else from white P, which lies higher).", "The relaxed crystal is itself among the listed phases, one from Alexandria.", "No lower state came from starting with parallel or opposed spins."]}, "run_times": {"relaxation_and_ground_state": ["The learned potential PET-MAD, first guess at the structure, which DFT may not use (20 atoms): 12 s on 4 vCPUs (Intel Xeon).", "r²SCAN single point, 5 runs (20 atoms): from 13 s (108 k-points, light settings) to 36 s (108 k-points, spin-polarised, light settings) on 4 vCPUs (AMD EPYC), summing to 2.2 min.", "r²SCAN single point, 6 runs: from 9 s (20 atoms, 324 k-points) to 22 s (40 atoms, 54 k-points, spin-polarised, light settings) on 16 vCPUs (AMD EPYC), summing to 89 s.", "r²SCAN relaxation (20 atoms, 144 k-points, 5 steps): 12 s on 16 vCPUs (AMD EPYC).", "r²SCAN single point with band energies (20 atoms, 144 k-points, bands at 108 k-points): 17 s on 16 vCPUs (AMD EPYC).", "Together these used 41 vCPU-minutes."]}}